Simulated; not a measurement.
{"property": "XPS core-level shifts at a defect", "host": "crystalline InGaZnO₄, with Ga and Zn ordered in rows", "formula": "InGaZnO4", "space_group": "P2/m", "defect": "W on a site of In", "symbol": "W_In(+3)", "charge": 3, "series": ["Core-level shifts of W in crystalline InGaZnO₄, with Ga and Zn ordered in rows", "Core-level shifts of the host's atoms around a guest on a site of In in crystalline InGaZnO₄, with Ga and Zn ordered in rows"], "method": "Every value is calculated by DFT, and not measured, in the plane-wave PAW program VASP 6.6.1. The cell has 168 sites, on a lattice from r²SCAN in our DFT code, with one mean-value k-point, a cutoff of 410 eV, a finer grid for the density than usual and the PAW files Ga_d_GW, In_d, O, W_sv and Zn. The start is the lowest state of this charge in an earlier search of many sites, shapes and spins, in r²SCAN and HSE06. Its relaxation is in the meta-GGA r²SCAN, as a closed shell. That state's bonds, charges and core levels are used to choose at most three atoms, within 5.5 Å of the defect. On that structure, r²SCAN, the screened hybrid HSE06 and the GGA PBEsol give each one's binding energy as the difference of two total energies (ΔSCF), without and with a whole core hole. Its electron leaves the cell, the valence electrons relax, and the atoms and the other core electrons are held. The hole has no spin, and there is no spin–orbit coupling. Such an energy holds a constant of the PAW file, so only its shift is given, from a reference in the same supercell. Our own code aligns each cell with the perfect one by its far atoms' core levels, and takes out the potential of a charged defect's images, as Kumagai and Oba's point charges (Phys. Rev. B 89, 195205) in the crystal's calculated static permittivity. Bader charges are from critic2, with the smooth valence density summed in the whole density's basins, so they can differ from all-electron ones. The warm-ups start from neutral atoms' density, which in a charged cell draws a harmless warning from VASP's mixer (BRMIX).", "definitions": "A positive shift is to a higher binding energy. It's that between two peaks of one sample, with one Fermi level, in the limit of few defects. A defect that moves the Fermi level also moves all the peaks together, which isn't counted. A charged defect's own potential is counted, with no screening by free carriers or by a nearby defect of the other sign. The initial-state part is from the Kohn–Sham core level in the ground state, and the screening part is the rest, which is negative where the electrons screen the hole better than at the reference. The final state is the one that an SCF with a closed shell reached, and there are no satellites, widths or intensities. Few atoms lie beside a dilute defect, so a shift doesn't show that its peak could be seen. A small v is a vacancy.", "lab_check": "This method missed its lab check, whose mark was a mean miss of 25%. On 36 shifts of a host's atom with one or two known bonds changed, r²SCAN's mean miss was 0.63 eV, or 56% of the measured shifts' mean size (59% in HSE06 and 52% in PBEsol). Of the 34 that were measured at 0.3 eV or more, it gave 33 the right sign and 1 almost no shift, but it gave the smaller shift of Si–H in silicon the wrong sign. All are lines of O, C, Si, Ge or As, so no metal's line was checked, and none was measured at a lone defect in a bulk crystal. They are of the same bond at a surface, at an interface or in a film, where its strain, screening and charge differ. Our shift was too large in 13 of the 14 where our defect was charged (mostly O–H), and too small in 15 of the 22 where it was neutral. On 6 shifts between two forms of a guest, mostly in heavily doped or implanted samples, r²SCAN's mean miss was 2.55 eV (89%), with every sign right. Most of that miss is from two shifts in SiO₂ between forms of opposite charge, which it made about 2.5 times too large.", "known_error": "In our tests in r²SCAN, a cell about twice as large moved 35 shifts at 16 charged defects by a mean 0.02 eV (1.5% of their mean size) and at most 0.08, and 12 shifts at 6 neutral ones by a mean 0.04 eV (6%) and at most 0.15, at a deep defect in silicon. A cutoff of 600 eV with harder PAW files for the light elements moved 20 shifts by a mean 0.01 eV (0.7%). Like atoms' core levels in the perfect cells differ by up to 0.04 eV, and mostly by under 0.01, so a shift of under 0.1 eV means little. Searching 61 defects again, with three times the random moves, found a lower state at 7 of their 183 stable charges (4%).", "lines": [{"line": "W 4f", "atom": "W1", "which": "the defect's own W", "neighbours_in_r²SCAN": "6 O at 1.87 to 2.04 Å", "Bader_charge_in_r²SCAN_e": 3.07, "against": "the line of W_Ga(+3) in the same crystal", "note": "With the hole in the reference the lowest empty level lies only 0.12 eV in r²SCAN and 0.13 eV in PBEsol above the highest filled one, at this k-point, and the far atoms feel only part of the charge that they do of a hole in the perfect crystal (66% in r²SCAN and 66% in PBEsol). So some charge may have fallen towards that hole, or another final state may lie close by, and this shift is less sure.", "shift_eV": {"r²SCAN": -0.37, "HSE06": -0.35, "PBEsol": -0.39}, "agreement_between_methods": "The three methods agree on the sign. They span 0.04 eV, or 11% of their mean size.", "parts_in_r²SCAN_eV": {"initial_state": -0.18, "screening": -0.19}, "alignment_and_images_included_in_r²SCAN_eV": -0.13, "reference_sites_in_r²SCAN": [{"neighbours": "5 O at 1.79 to 2.10 Å", "Bader_charge_e": 2.94}]}, {"line": "O 1s", "atom": "O3", "which": "the O whose bonds the defect changes most, or one of several such, which is on or near a site of its own, 1.9 Å from the nearest part of the defect", "neighbours_in_r²SCAN": "1 W at 1.87 Å, 1 Zn at 2.15 Å and 2 In at 2.30 to 2.48 Å", "Bader_charge_in_r²SCAN_e": -1.18, "against": "the line of O on the same kind of site in the perfect crystal", "shift_eV": {"r²SCAN": 1.59, "HSE06": 1.68, "PBEsol": 1.46}, "shift_from_the_mean_line_of_all_its_sites_eV": {"r²SCAN": 1.36, "HSE06": 1.44, "PBEsol": 1.22}, "agreement_between_methods": "The three methods agree on the sign. They span 0.22 eV, or 14% of their mean size.", "parts_in_r²SCAN_eV": {"initial_state": 1.82, "screening": -0.23}, "alignment_and_images_included_in_r²SCAN_eV": 0.74, "reference_sites_in_r²SCAN": [{"share": 0.25, "neighbours": "2 Ga at 1.88 to 2.15 Å and 2 Zn at 1.97 to 1.98 Å", "Bader_charge_e": -1.3, "shift_from_the_mean_eV": 0.07}, {"share": 0.25, "neighbours": "2 Ga at 1.89 to 1.90 Å and 2 Zn at 1.99 to 2.34 Å", "Bader_charge_e": -1.3, "shift_from_the_mean_eV": 0.27}, {"is_this_atom's": true, "share": 0.25, "neighbours": "1 Zn at 1.98 Å and 3 In at 2.15 to 2.17 Å", "Bader_charge_e": -1.28, "shift_from_the_mean_eV": -0.24}, {"share": 0.25, "neighbours": "1 Ga at 1.94 Å and 3 In at 2.21 to 2.23 Å", "Bader_charge_e": -1.3, "shift_from_the_mean_eV": -0.1}]}, {"line": "In 3d", "atom": "In14", "which": "the In whose bonds the defect changes most, or one of several such, which is on or near a site of its own, 3.4 Å from the nearest part of the defect", "neighbours_in_r²SCAN": "7 O at 2.09 to 2.55 Å", "Bader_charge_in_r²SCAN_e": 1.94, "against": "the line of In on the same kind of site in the perfect crystal", "shift_eV": {"r²SCAN": 1.23, "HSE06": 1.25, "PBEsol": 1.15}, "shift_from_the_mean_line_of_all_its_sites_eV": {"r²SCAN": 1.2, "HSE06": 1.23, "PBEsol": 1.12}, "agreement_between_methods": "The three methods agree on the sign. They span 0.10 eV, or 8% of their mean size.", "parts_in_r²SCAN_eV": {"initial_state": 1.29, "screening": -0.06}, "alignment_and_images_included_in_r²SCAN_eV": 0.69, "reference_sites_in_r²SCAN": [{"is_this_atom's": true, "share": 0.5, "neighbours": "6 O at 2.17 to 2.23 Å", "Bader_charge_e": 1.94, "shift_from_the_mean_eV": -0.03}, {"share": 0.5, "neighbours": "6 O at 2.15 to 2.21 Å", "Bader_charge_e": 1.94, "shift_from_the_mean_eV": 0.03}]}], "structure_in_r²SCAN": {"shape": "One W lies on a 6-fold site of In, with 6 O at 1.87 to 2.04 Å. Of the host's other atoms, these have drawn together: In–O from 3.38 to 2.38 Å. The site of In that holds W is of kind 2 of 2, which has 6 O at 2.15 to 2.21 Å in the perfect crystal.", "largest_force_eV_per_Å": 0.04, "triplet_above_the_closed_shell_at_this_structure_and_k_point_eV": 2.46, "nearest_and_most_shifted_atoms": {"columns": "atom, x, y and z (Å from the defect's middle), Bader charge (e), and initial-state shift (eV; In 3d, O 1s, W 4f and Zn 2p) from its own site in the perfect crystal, or for one of the defect's own atoms from its reference", "rows": ["W1 0.000 0.000 0.000 +3.07 -0.18", "O2 -1.246 0.851 1.111 -1.17 +1.73", "O3 -1.346 -0.834 -1.003 -1.18 +1.82", "O4 0.168 -1.588 1.054 -1.21 +1.56", "O5 0.058 1.643 -1.113 -1.25 +1.47", "O6 1.539 0.849 0.962 -1.25 +1.41", "O7 1.492 -0.833 -1.112 -1.27 +1.25", "In8 -1.629 2.886 -0.005 +1.95 +1.12", "In9 3.348 -0.015 -0.015 +1.95 +0.97", "In10 1.730 2.875 -0.011 +1.94 +1.05", "O11 0.026 -0.061 3.359 -1.28 +0.87", "In12 1.700 -2.903 -0.034 +1.95 +1.07", "O13 0.030 -0.006 -3.368 -1.29 +0.83", "In14 -1.675 -2.966 0.212 +1.94 +1.29", "In15 -3.455 -0.097 -0.456 +1.95 +1.18", "Zn16 1.707 0.929 3.020 +1.34 +0.87"]}, "references": {"W_Ga(+3)": "One W lies on a 5-fold site of Ga, with 5 O at 1.79 to 2.10 Å."}, "primitive_cell_Å": ["6.6346 0.0248 0.0275", "-1.6479 2.8543 0.0000", "1.6985 0.9806 8.6074"], "supercell_matrix": [[-2, -3, 1], [0, 3, -1], [-1, -3, -1]], "nearest_image_Å": 13.2}, "run_times": ["r²SCAN relaxation in VASP, with core levels and a triplet's single point, 2 runs (168 atoms): 1,546 to 2,508 s each on 16 vCPUs (AMD EPYC, Intel Xeon).", "r²SCAN relaxation of the perfect cell in VASP, with core levels (168 atoms): 1,183 s on 16 vCPUs (AMD EPYC).", "r²SCAN single point in VASP, and its Bader charges in critic2, 3 runs (168 atoms): 670 to 2,501 s each on 16 vCPUs (AMD EPYC).", "r²SCAN single points without a core hole and with each, in VASP, from a semilocal warm-up, 4 runs (168 atoms): 2,516 to 5,054 s each on 16 vCPUs (AMD EPYC).", "HSE06 single point without a core hole, in VASP, from a semilocal warm-up, 3 runs (168 atoms): 2,840 to 3,777 s each on 16 vCPUs (AMD EPYC).", "HSE06 single point with a core hole, in VASP, from a semilocal warm-up, 10 runs (168 atoms): 2,747 to 4,525 s each on 16 vCPUs (AMD EPYC, Intel Xeon).", "PBEsol single points without a core hole and with each, in VASP, from a semilocal warm-up, 4 runs (168 atoms): 609 to 3,202 s each on 16 vCPUs (AMD EPYC).", "PBEsol single point without a core hole, in VASP, from a semilocal warm-up (168 atoms): 293 s on 16 vCPUs (AMD EPYC)."]}